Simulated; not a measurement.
{"formula": "Sr4NiRu3O12", "space_group": "Im-3m", "property": "relaxed structure and formation energy", "method": {"name": "r²SCAN+U (U = 2.4 eV on Ni)", "program": "dft", "known_error": "On oxides and halides with a U in our tests, it missed measured formation enthalpies by 0.03 eV per atom and volumes by 1% on average. Its competing phases and elements may have used any of our builds. Put on one zero, their energies agreed within 0.13 meV per atom in nine of ten, but about one magnetic run in fifty ended in another state."}, "notes": ["A learned potential took the relaxation's first steps, and DFT finished it. No distortion of lower symmetry was looked for, except any that an order of spins or orbitals brings, so the crystal may be unstable against one.", "The hull is built from a list of measured and predicted phases of these elements, in the same method. Most of those were relaxed by a learned potential and then loosely by DFT, which in a few left the potential's cell as it was.", "The energies of the metals with a U, and of O₂, F₂ and Cl₂, each have a shift that is fitted to measured formation enthalpies.", "The states at the Fermi level are averaged over about 0.1 eV.", "A label such as O1 counts that element's sites, in the structure's order.", "The formation energy is relative to fcc Sr (ferromagnetic in r²SCAN, unlike the real metal; the moments lower that metal by about 8 meV per Sr atom), Ni's fitted energy, hcp Ru and O₂'s fitted energy.", "Our list of phases has no other structure of this formula, so none was compared.", "The calculation leaves out spin–orbit coupling, which is strong on Ru, and can change or remove the moments, and with them the order and any gap.", "r²SCAN+U can choose the wrong magnetic order, or give one to a crystal that really has none."], "caution": "Some of these results are doubtful; see the notes after them.", "structure": {"cell": {"a": 7.857}, "sites": [["Sr", "8c", 0.25, 0.25, 0.25], ["Ni", "2a", 0, 0, 0], ["Ru", "6b", 0, 0.5, 0.5], ["O", "12d", 0.25, 0, 0.5], ["O", "12e", 0.257, 0, 0]], "relaxed_in": "r²SCAN+U (U = 2.4 eV on Ni)", "before_relaxation": {"source": "a calculated one from the Alexandria database", "space_group": "Im-3m", "cell": {"a": 7.937}, "sites": [["Sr", "8c", 0.25, 0.25, 0.25], ["Ni", "2a", 0, 0, 0], ["Ru", "6b", 0, 0.5, 0.5], ["O", "12d", 0.25, 0, 0.5], ["O", "12e", 0.2558, 0, 0]]}}, "values": {"formation_energy_eV_per_atom": -2.123, "energy_above_hull_meV_per_atom": 35, "band_gap_eV": 0.0, "states_at_fermi_level_per_eV_per_atom": 0.33, "unenhanced_sommerfeld_coefficient_mJ_per_K2_per_mol_of_atoms": 0.78, "density_g_per_cm3": 6.19, "volume_Å3_per_atom": 12.13, "magnetic_order": "antiferromagnetic", "kind_of_order_is_decided_in_this_method": true, "net_moment_μB_per_formula_unit": 0.0, "dimensions_of_bonding": 3, "is_polar": false, "nearest_neighbours_Å": {"Ru–O": 1.91, "Ni–O": 2.02, "Sr–O": 2.78}, "neighbours": {"Sr": "12 O at 2.78 Å [SrO₁₂ cuboctahedron]", "Ni": "6 O at 2.02 Å [NiO₆ octahedron]", "Ru": "6 O (2 at 1.91 and 4 at 1.96 Å) [RuO₆ octahedron]", "O1": "2 Ru at 1.96 Å (180° apart) and 4 Sr at 2.78 Å", "O2": "1 Ru at 1.91 Å, 1 Ni at 2.02 Å (Ru–O–Ni 180°) and 4 Sr at 2.78 Å"}, "shortest_distances_of_other_pairs_Å": {"Sr–Ni": 3.4, "Sr–Ru": 3.4, "Sr–Sr": 3.93, "Ni–Ru": 3.93, "Ru–Ru": 3.93}, "lowest_mixture_of_other_formulas": [{"formula": "Sr3NiRu2O9", "space_group": "P-3m1", "share_of_atoms": 0.75, "formation_energy_eV_per_atom": -2.165, "structure_is_from": "Alexandria"}, {"formula": "SrRuO3", "space_group": "Pnma", "share_of_atoms": 0.25, "formation_energy_eV_per_atom": -2.141, "structure_is_from": "the Materials Project"}], "energy_above_that_mixture_meV_per_atom": 35}, "notes_on_the_results": {"notes": ["Through its 12 O, Sr shares faces with 6 Sr, 2 Ni and 6 Ru, and corners with 12 Sr. Through its 6 O, Ni shares faces with 8 Sr, and corners with 6 Ru. Through its 6 O, Ru shares faces with 8 Sr, and corners with 2 Ni and 4 Ru (Ru–O–Ru 180°).", "Occupations of the d shells' natural orbitals, out of 1 for each spin, with U = 2.4 eV on Ni: Ni, majority 1.00 × 3, 0.98 × 2 and minority 0.98 × 3, 0.15 × 2.", "The electrons with a U may settle in several states, and this is the lowest that a search found in this cell.", "Its Fermi level lies about 0.4 eV above a gap of about 0.3 eV, with 2 electrons between them for every 40 atoms.", "The crystal comes out as a metal with its U, which suits insulators: a U favours moments, and an order of charges or orbitals that would open a gap can be missed."]}, "run_times": {"relaxation_and_ground_state": ["The learned potential PET-OMat, first guess at the structure, which DFT may not use (20 atoms): 8 s on 4 vCPUs (AMD EPYC).", "r²SCAN+U single point, 17 runs: from 11 s (20 atoms, 32 k-points, spin-polarised) to 26 s (40 atoms, 3×3×3 k-mesh, spin-polarised, light settings) on 4 vCPUs, summing to 4.9 min.", "r²SCAN+U single point, 9 runs (spin-polarised): from 9 s (20 atoms, 4×4×4 k-mesh, light settings) to 59 s (40 atoms, 256 k-points) on 16 vCPUs (Intel Xeon), summing to 3.6 min.", "r²SCAN+U search for the lowest filling of the orbitals, 2 runs (spin-polarised, light settings): 23 s (40 atoms, 2×2×2 k-mesh) and 34 s (20 atoms, 3×3×3 k-mesh) on 4 vCPUs (Intel Xeon).", "r²SCAN+U relaxation, 3 runs (spin-polarised): from 19 s (20 atoms, 6×6×6 k-mesh, 5 steps) to 63 s (40 atoms, 5×5×5 k-mesh, 10 steps) on 16 vCPUs (Intel Xeon), summing to 2.0 min.", "r²SCAN+U single point with band energies (40 atoms, 256 k-points, bands at 36 k-points, spin-polarised): 75 s on 16 vCPUs (Intel Xeon).", "Together these used 2.2 vCPU-hours."]}}